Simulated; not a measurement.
{"formula": "Zn3In3Ga8", "space_group": "Immm", "property": "orbital make-up of the electronic states", "method": {"name": "r²SCAN, with Löwdin's projections of the states", "program": "our DFT code", "known_error": "In our tests on 61 crystals, our DFT code and VASP agreed within 0.05 eV on a centre and 1 point on a share nine times in ten, but another choice of orbitals often changes a share by 10 to 60% of itself, and typically moves a centre by 0.1 eV, or by 0.3 for an early metal's d and 0.7 for a metal's p."}, "notes": ["Our DFT code projects the states on free atoms' orbitals, made orthogonal by Löwdin's method, and our own script averages over energy, so counts and shares are approximate.", "A shell's centre is the mean energy of the middle 80% of its filled states, over all its element's atoms, and its marks are the means around their 10% and 90% points. Its count includes its share of the bonds, so a formally empty shell has one too.", "In our tests against measurement (in arXiv:1505.05245 and arXiv:2007.11150), r²SCAN put the d states of Zn and Cd 1.6 to 3.2 eV too high.", "Energies are from the Fermi level, and states are counted down to −17 eV. A shell may have gaps between its marks, so its centre is a mean and needn't be a level. Weight in a distant band can pull a mark far out, and the centre too.", "Densities of states are of both spins, and are converged to about 5%, except beside narrow peaks and in dips. Those at the Fermi level are averaged over about 0.1 eV, so beside a steep edge they take in its tail.", "The rest of the states lies in shells that aren't named, such as most elements' outer s, or in no orbital, as between the atoms. Most metals' empty p shells aren't projected on, so their neighbours' counts and shares take in part of that weight.", "These states are calculated without spin–orbit coupling, which would split In 5p."], "values": {"filled_shells": {"Zn 3d": {"electrons_per_atom": 9.9, "centre_eV": -7.88, "lower_mark_eV": -8.2, "upper_mark_eV": -7.5}, "In 5s": {"electrons_per_atom": 1.3, "centre_eV": -4.32, "lower_mark_eV": -8.8, "upper_mark_eV": -0.9}, "In 5p": {"electrons_per_atom": 1.7, "centre_eV": -4.2, "lower_mark_eV": -9.3, "upper_mark_eV": -0.7}, "Ga 4s": {"electrons_per_atom": 1.2, "centre_eV": -5.99, "lower_mark_eV": -10.0, "upper_mark_eV": -1.5}, "Ga 4p": {"electrons_per_atom": 2.2, "centre_eV": -3.95, "lower_mark_eV": -8.7, "upper_mark_eV": -0.7}}, "states_at_the_fermi_level_per_eV_per_atom": 0.35, "mean_states_per_eV_per_atom_in_ranges_from_the_fermi_level": {"−1.5 to 0 eV": 0.35, "−0.3 to 0 eV": 0.33, "0 to 0.3 eV": 0.34, "0 to 1.5 eV": 0.36}, "shares_at_the_fermi_level_percent": {"Ga 4p": 49, "In 5p": 16, "Ga 4s": 14, "In 5s": 9, "Zn 3d": 1, "the rest": 11}, "states_at_the_fermi_level_per_eV_per_atom_of_its_element": {"Zn 3d": 0.012, "In 5s": 0.15, "In 5p": 0.27, "Ga 4s": 0.085, "Ga 4p": 0.3}}, "structure": {"cell": {"a": 4.206, "b": 10.352, "c": 12.291}, "sites": [["Zn", "2a", 0, 0, 0], ["Zn", "4h", 0, 0.3052, 0.5], ["In", "2d", 0.5, 0, 0.5], ["In", "4j", 0.5, 0, 0.1835], ["Ga", "8l", 0, 0.1257, 0.3411], ["Ga", "8l", 0, 0.2112, 0.138]], "relaxed_in": "r²SCAN", "starting_structure": "a calculated one from the Alexandria database"}, "ground_state": {"method": "r²SCAN", "program": "our DFT code", "energy_above_hull_meV_per_atom": 71, "magnetic_order": "none"}, "notes_on_the_results": {"notes": ["Within 1.5 eV of the Fermi level the density of states, per eV and atom and averaged over about 0.1 eV, is highest (0.40) at +1.25 eV. Within 1.5 eV of the Fermi level it is lowest (0.32) at −0.20 eV."]}, "run_times": {"this_property": ["Our DFT code, r²SCAN single point with density of states (14 atoms, 9×9×9 k-mesh, 17×17×17 k-mesh for the density of states): 4.2 min on 16 vCPUs (Intel Xeon)."]}}